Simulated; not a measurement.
{"formula": "MgAgAuAl", "space_group": "F-43m", "property": "optical response and colour of a metal", "method": {"name": "r²SCAN", "program": "dft", "known_error": "In our tests on 21 metals, its reflectance near 633 nm missed the measured one by 4 percentage points in the median, but by 19 to 28 in copper, TiN and AuAl₂, and in an earlier test by 38 in VN."}, "notes": ["The spectrum is that of independent particles, without local fields or spin–orbit coupling. The free electrons' damping isn't calculated, but taken as 0.1 eV. The transitions between bands are smeared by 0.1 eV, and their lifetimes, which would smooth peaks and dips, are left out.", "A reflectance is a flat surface's at normal incidence, and the colour is that of its mirror reflection in daylight. They and ε are means over polarisations. The film is free-standing and has that mean ε, and the sunlight is AM1.5G. The sphere is far smaller than the wavelength, and a value for a range is a mean over photon energy.", "r²SCAN puts the filled d bands of Ag and Au too high, so any transitions from them begin too low, in a true metal by some tenths of an eV.", "The lowest plasmon is taken as the first energy at which ε₁ rises through zero with an ε₂ under 2, or under 5 if that zero is sharp. The strongest peak of energy loss can lie far higher. Over 8 eV ε₁ often grazes zero, so the plasmon can be many eV wide, and another zero could have counted. Its energy hasn't been tested against measurement."], "structure": {"cell": {"a": 6.435}, "sites": [["Mg", "4a", 0, 0, 0], ["Ag", "4c", 0.25, 0.25, 0.25], ["Au", "4d", 0.75, 0.75, 0.75], ["Al", "4b", 0.5, 0.5, 0.5]], "relaxed_in": "r²SCAN", "starting_structure": "a calculated one from the Alexandria database"}, "values": {"unscreened_plasma_energy_of_free_electrons_eV": 7.77, "lowest_plasmon_eV": 12.25, "interband_onset_eV": null, "reflectance_percent": {"450 nm": 77, "550 nm": 66, "633 nm": 61, "650 nm": 59}, "permittivity_at_633_nm": {"ε1": -0.68, "ε2": 32}, "interband_ε2": {"0.5 eV": 46, "0.75 eV": 22, "1 eV": 7.8, "1.25 eV": 5.4, "1.5 eV": 8.1, "2 eV": 31, "3 eV": 9.6, "5 eV": 3.4}, "plasmonic_quality_−ε1/ε2_at_633_nm": 0.02, "colour_CIELAB": {"L*": 85, "a*": 0, "b*": -8, "C*": 8}, "sunlight_absorbed_by_an_opaque_piece_percent": 28, "daylight_through_a_10_nm_film_percent": 13, "absorption_of_a_small_sphere_in_water_um2_per_um3": {"400 to 700 nm": 9.2, "700 to 1350 nm": 6.1}, "mean_interband_ε2_from_800_to_2500_nm": 15}, "ground_state": {"method": "r²SCAN", "program": "dft", "energy_above_hull_meV_per_atom": 49, "magnetic_order": "none"}, "notes_on_the_results": {"notes": ["The mean ε₁ first rises through zero at 1.58 eV, but with an ε₂ of 12 that is too damped to count as a plasmon. The lowest zero that is sharp, or has little loss, is the plasmon at 12.25 eV.", "Up to 8 eV, the mean ε₂ of the transitions between bands has local peaks of 46 at 0.5 eV and 31 at 2.0 eV. It is already over 1 at 0.3 eV, the lowest energy that is looked at, so no onset is given. A clear window, in which it stays under 1 just above the plasmon, is looked for only where the plasmon lies under 5 eV.", "Between 0.5 and 5 eV, a small sphere of it in water absorbs with its most prominent peak at 1.51 eV, where its cross-section for each volume is 16 μm² per μm³ and ε is −4.5 + 10i. By 5 eV that cross-section has risen further, to 156. The sphere's plasmon needs ε₁ near −3.5 and a small ε₂."]}, "run_times": {"this_property": ["r²SCAN single point with independent-particle optics (4 atoms, 1,024 k-points, 48 bands, k·p interpolation between the k-points): 22 s on 4 vCPUs (AMD EPYC)."]}}